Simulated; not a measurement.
{"material": "amorphous Nb₃₆Ti₃₆Ta₂₈ oxide", "family": "optical oxide films and glasses", "design": {"base": "Ta", "second": "Nb", "second_percent": 36, "third": "Ti", "third_percent": 36, "fourth": null, "fourth_percent": 0}, "nominal_atomic_percent": {"Nb": 10.84, "O": 69.88, "Ta": 8.43, "Ti": 10.84}, "method": "One cell of this glass, which learned potentials quenched from the melt and DFT then relaxed. One cell's values scatter about the glass's. Springs kept the hot anions from pairing. So fast a quench leaves more disorder than a real glass has, and the composition may really crystallise or unmix. VASP then calculated the cells in r²SCAN+rVV10 at one k-point, without spin. A learned potential proposes how the ions follow a strain or a field, and directions in which it slides are pinned. That can leave one cell's modulus a fifth too high. The moduli are Voigt's averages, an upper bound. Neighbours are counted within 1.32 times the cation's usual distance to its three nearest anions, and their means are over the cations. The mean bond length averages each kind of bond's median. The formation energy is from the elements' crystals and molecules, with no correction. The electrons' responses are plain r²SCAN's. The spectrum is of independent electrons on a finer mesh, with the empty bands raised by HSE06's shift. Tauc's line is fitted where α is 30,000 to 200,000 per cm, and no gap is given where it ends well below the cells' lowest transitions. The index is at 633 nm, from ε∞ in a finite field, with that spectrum's dispersion.", "check_against_measurements": {"summary": "Against measurements on dense films and bulk glasses of oxides and oxynitrides, this method's mean error, and its root-mean-square error in a change, were: density 1% low and 5% (45 cases); Young's modulus 18% low and 21% (29 cases); index 1% high and 3% (34 cases); dielectric constant κ 3% low and 37% (76 cases); Tauc gap 13% low and 23% (31 cases, and 1 with no value). Over amorphous materials of all sorts, they were 1% high and 2% for 50 bond lengths, and 1% high and 13% for 53 coordination numbers. No formation energy or thermal conductivity was compared.", "properties": {"density": {"bar": "met", "least_change_taken_as_resolved": "12%"}, "Young's modulus": {"bar": "missed, with an error in a change of 21% (23% among films), against a bar of 11% and 64% for predicting no change", "least_change_taken_as_resolved": "26%"}, "refractive index": {"bar": "missed, with an error in a change of 4.1% among films, against a bar of 3.5% and 19% for predicting no change", "least_change_taken_as_resolved": "7%"}, "dielectric constant κ": {"bar": "missed, with an error in a change of 37% (45% among films), against a bar of 15% and 90% for predicting no change", "least_change_taken_as_resolved": "57%"}, "Tauc gap": {"bar": "missed, with an error in a change of 23%, against a bar of 9% and 39% for predicting no change", "least_change_taken_as_resolved": "26%"}, "mean bond length": {"bar": "missed, with an error in a change of 2.7% among films, against a bar of 2% and 22% for predicting no change", "least_change_taken_as_resolved": "4%"}, "mean coordination number": {"bar": "missed, with an error in a change of 13% (15% among films), against a bar of 10% and 69% for predicting no change", "least_change_taken_as_resolved": "17%"}}}, "atoms_in_the_cell": {"Nb": 12, "O": 72, "Ta": 8, "Ti": 11}, "density_g_per_cm3": 5.107, "youngs_modulus_gpa": 93.209, "mean_coordination": 5.452, "mean_bond_length_angstrom": 1.937, "formation_energy_ev_per_atom": -3.031, "static_dielectric_constant": 22.384, "refractive_index": 2.225, "tauc_gap_ev": 4.141, "bulk_modulus_gpa": 71.657, "shear_modulus_gpa": 36.319, "electronic_dielectric_constant": 4.689, "hse06_gap_between_levels_at_gamma_ev": 3.84, "failures": [], "structure_from_the_learned_potential": {"cubic_cell_side_angstrom": 11.095, "positions_angstrom": {"Nb": [[1.709, 4.863, 2.668], [10.568, 0.569, 8.552], [0.626, 3.954, 9.22], [9.98, 10.36, 4.075], [5.442, 9.904, 4.819], [4.781, 2.94, 8.501], [3.792, 6.258, 8.563], [3.315, 8.293, 2.651], [1.042, 7.443, 10.085], [0.092, 7.078, 4.868], [5.9, 1.874, 5.432], [3.131, 2.14, 0.401]], "O": [[10.762, 8.34, 3.566], [8.219, 3.064, 9.89], [5.485, 6.631, 7.852], [6.627, 8.501, 4.655], [9.704, 5.737, 4.399], [2.154, 8.77, 10.78], [7.758, 0.84, 1.913], [1.901, 3.025, 10.077], [3.396, 4.602, 3.769], [1.518, 1.162, 1.41], [2.547, 10.152, 6.725], [2.418, 3.889, 1.329], [0.08, 8.069, 8.69], [6.495, 2.598, 0.962], [5.88, 5.335, 1.848], [3.438, 1.598, 7.972], [4.934, 8.783, 6.51], [3.604, 4.408, 8.19], [3.733, 8.829, 4.396], [8.431, 3.988, 1.5], [4.229, 1.755, 1.791], [10.245, 4.924, 10.085], [6.376, 4.02, 8.539], [8.699, 9.105, 0.032], [6.086, 1.708, 7.642], [11.083, 9.954, 1.349], [8.771, 9.624, 2.81], [7.722, 6.003, 6.173], [9.36, 10.227, 5.742], [0.851, 4.247, 7.404], [4.556, 2.733, 10.312], [11.023, 5.188, 2.135], [8.754, 6.898, 1.94], [3.003, 0.452, 10.683], [5.481, 10.608, 3.129], [2.713, 9.83, 1.919], [10.965, 7.416, 0.398], [9.606, 1.081, 3.64], [8.72, 6.817, 8.832], [2.025, 2.418, 5.693], [1.544, 7.969, 5.555], [7.792, 4.432, 3.803], [7.488, 2.93, 5.962], [2.161, 6.797, 2.53], [8.794, 4.275, 7.671], [0.438, 10.897, 9.966], [10.641, 2.379, 9.126], [6.806, 0.042, 5.671], [5.439, 6.133, 4.994], [0.69, 0.699, 7.259], [3.217, 6.256, 6.493], [10.144, 7.362, 6.356], [7.193, 5.684, 10.684], [10.185, 2.028, 1.227], [5.883, 10.936, 0.295], [0.86, 3.123, 3.502], [4.334, 0.661, 5.486], [8.449, 0.52, 10.465], [6.823, 10.335, 8.681], [8.742, 1.135, 7.688], [6.043, 2.408, 3.675], [4.37, 6.26, 10.408], [9.469, 9.958, 8.295], [10.105, 3.371, 5.545], [6.352, 8.329, 10.767], [4.803, 3.374, 6.1], [4.841, 7.762, 1.824], [2.85, 7.876, 8.36], [7.742, 8.579, 7.049], [1.764, 5.757, 9.617], [1.128, 5.353, 4.739], [0.696, 11.085, 3.788]], "Ta": [[6.476, 7.352, 6.286], [9.669, 8.576, 1.459], [5.811, 6.72, 0.396], [1.572, 10.488, 0.381], [8.417, 1.993, 0.529], [4.085, 5.01, 5.412], [0.174, 1.558, 2.762], [8.463, 5.013, 9.458]], "Ti": [[6.703, 3.843, 2.332], [3.024, 8.509, 6.547], [7.916, 10.555, 7.265], [0.742, 3.695, 5.607], [2.626, 0.927, 6.574], [7.707, 2.714, 7.918], [5.936, 0.815, 1.8], [9.488, 8.095, 7.87], [7.177, 10.076, 10.443], [9.233, 5.317, 2.611], [8.604, 4.494, 5.496]]}}, "structure_relaxed_by_dft": {"cubic_cell_side_angstrom": 11.13, "positions_angstrom": {"Nb": [[1.732, 4.854, 2.779], [10.629, 0.535, 8.55], [0.555, 3.979, 9.243], [9.974, 10.4, 4.034], [5.439, 9.922, 4.851], [4.866, 2.991, 8.448], [3.746, 6.354, 8.607], [3.291, 8.312, 2.685], [1.063, 7.475, 10.121], [0.054, 7.118, 4.873], [5.991, 1.864, 5.407], [3.147, 2.205, 0.357]], "O": [[10.757, 8.34, 3.525], [8.29, 3.047, 9.891], [5.482, 6.73, 7.945], [6.607, 8.491, 4.689], [9.663, 5.794, 4.403], [2.136, 8.847, 10.775], [7.802, 0.858, 1.919], [1.835, 3.149, 10.215], [3.279, 4.563, 4.054], [1.551, 1.188, 1.418], [2.591, 10.216, 6.758], [2.501, 3.901, 1.456], [0.037, 8.057, 8.756], [6.542, 2.6, 0.918], [5.907, 5.327, 1.867], [3.487, 1.67, 7.997], [4.923, 8.815, 6.529], [3.75, 4.511, 7.864], [3.716, 8.883, 4.418], [8.48, 3.981, 1.498], [4.29, 1.759, 1.707], [10.235, 4.971, 10.058], [6.472, 4.085, 8.553], [8.793, 9.102, 11.105], [6.169, 1.716, 7.741], [11.116, 10.009, 1.332], [8.786, 9.642, 2.757], [7.697, 6.0, 6.19], [9.369, 10.237, 5.706], [0.862, 4.291, 7.429], [4.505, 2.896, 10.262], [11.074, 5.157, 2.205], [8.798, 6.898, 1.891], [2.994, 0.52, 10.68], [5.499, 10.656, 3.166], [2.704, 9.835, 1.895], [11.075, 7.413, 0.447], [9.63, 1.092, 3.637], [8.672, 6.827, 8.845], [2.048, 2.436, 5.767], [1.473, 8.086, 5.534], [7.823, 4.399, 3.801], [7.55, 2.889, 5.974], [2.162, 6.788, 2.636], [8.84, 4.273, 7.662], [0.444, 10.947, 9.99], [10.692, 2.384, 9.079], [6.826, 0.01, 5.719], [5.343, 6.097, 5.173], [0.717, 0.669, 7.266], [3.131, 6.431, 6.568], [10.168, 7.334, 6.402], [7.172, 5.664, 10.72], [10.231, 2.03, 1.226], [5.951, 10.936, 0.321], [0.874, 3.097, 3.569], [4.384, 0.651, 5.521], [8.496, 0.495, 10.495], [6.892, 10.338, 8.719], [8.796, 1.101, 7.679], [6.1, 2.341, 3.636], [4.383, 6.286, 10.444], [9.536, 9.968, 8.259], [10.131, 3.4, 5.548], [6.41, 8.333, 10.861], [4.911, 3.295, 6.109], [4.8, 7.752, 1.843], [2.894, 8.0, 8.42], [7.765, 8.591, 7.06], [1.831, 5.813, 9.57], [1.027, 5.387, 4.81], [0.681, 11.104, 3.764]], "Ta": [[6.446, 7.362, 6.341], [9.736, 8.582, 1.439], [5.819, 6.729, 0.424], [1.583, 10.565, 0.385], [8.462, 1.988, 0.512], [4.004, 4.979, 5.696], [0.186, 1.557, 2.768], [8.404, 5.033, 9.442]], "Ti": [[6.75, 3.83, 2.314], [2.993, 8.55, 6.541], [7.942, 10.548, 7.266], [0.726, 3.702, 5.66], [2.708, 0.945, 6.591], [7.814, 2.678, 7.953], [5.971, 0.81, 1.811], [9.5, 8.092, 7.891], [7.239, 10.077, 10.488], [9.272, 5.328, 2.605], [8.613, 4.525, 5.501]]}}, "run_times": ["melt and quench on the learned potential PET-MAD-S 1.6, 6 runs (96 to 103 atoms): 4,883 to 11,215 s each on 4 vCPUs (AMD EPYC, Intel Xeon).", "r²SCAN+rVV10 relaxation in VASP, 6 runs (96 to 103 atoms): 666 to 1,771 s each on 16 vCPUs (AMD EPYC, Intel Xeon).", "r²SCAN response to a field in VASP, 4 runs (96 to 103 atoms): 1,650 to 4,510 s each on 16 vCPUs (AMD EPYC, Intel Xeon).", "r²SCAN+rVV10 force constants in VASP, 4 runs (96 to 103 atoms): 596 to 1,116 s each on 16 vCPUs (AMD EPYC, Intel Xeon).", "r²SCAN+rVV10 elastic constants in VASP, 6 runs (96 to 103 atoms): 1,048 to 2,642 s each on 16 vCPUs (AMD EPYC, Intel Xeon).", "HSE06 levels in VASP, 4 runs (96 to 103 atoms): 203 to 371 s each on 16 vCPUs (AMD EPYC, Intel Xeon).", "r²SCAN optical spectrum in VASP, 4 runs (96 to 103 atoms): 576 to 1,287 s each on 16 vCPUs (AMD EPYC, Intel Xeon).", "r²SCAN response to a field in VASP (again, by damped steps, as the Born charges had missed their sum rule) (103 atoms): 5,906 s on 16 vCPUs (AMD EPYC)."]}